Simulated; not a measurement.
{"title": "Electromigration: the electrons' wind on Ca as it jumps into a vacancy of CaSi", "method": "Plane-wave PAW DFT, at 570 eV with a Fermi–Dirac smearing of 0.1 eV and no spin–orbit coupling, in a cell of 128 sites at the cold lattice. r²SCAN relaxed this named jump's ends, from shaken starts, and its path, by a nudged elastic band of five images that also tried three routes to the side, and searched its start and top for lower electronic states. Other routes through the crystal weren't searched here. On a spline through that band, and with no further relaxation, 13 images (half of them by symmetry) gave self-consistent Hamiltonians on 3×3×3 k-points, which the program projected on s, p and d orbitals on 2×2×2. The highest energy is that of a parabola through the top three. The wind is from our own script, and not from that program. It sets each Hamiltonian into the infinite crystal, solves for the scattered waves at the Fermi level (broadened by 0.06 eV) to all orders, fills them as a current would with one relaxation time for all, and sums their work on the atom and its yielding neighbours. Between images it interpolates the Hamiltonians by a cubic, and takes more points of that wherever the force peaks. PBEsol, RPBE and LAK take the same path, scaled to each one's own volume of the crystal, and start from the same spin state. This is a jump in the bulk, whereas atoms in a thin line mostly move along its boundaries and faces. LAK's energies aren't given.", "our tests": "From cells of 64 sites to ones of 108 or 125, r²SCAN's K changed by 1 to 11% for the own atoms of Al, Cu and Mo, by 9 µΩ·cm (over half of a value near zero) for Rh's, and by 40% for Ni in NiAl. From about 100 sites to twice as many, it changed by 7% for that jump and by 4% for one of Al in CuAl2. Twice as many images changed it by 2% or less for Mn in Cu and Nb in Al3Nb, by 3 and 12 µΩ·cm (17% and nearly all, of values near zero) for Ir in IrAl and Rh in RhSi, and by 6 to 48% for Co in Cu, Rh, Ir, W and Co2Si, whose electronic state seems to switch on the way. A band of 11 images changed it by at most 5% in five crooked jumps, and twice the broadening raised Mo's by 11%. On unrelaxed jumps in PBEsol, a rough second route through the program's own linear response gave the force at the top within about 15% in Cu and Al and 35% in Mo. The single relaxation time is untested, and matters most where electrons and holes nearly cancel.", "lab check": "This method missed its lab check. Against 14 firmly measured effective charges times resistivities, nearly all in noble or simple metals, the main method had the wrong sign in 1 (sodium, whose cold cell distorted), and erred by a factor of 1.7 on average, with a wrong sign counted as tenfold. Against 14 less certain ones it had the wrong sign in 4, and the factor was 3.3. In transition metals its sign was wrong in 3 of 4. Most measurements include the direct force, and laboratories differ severalfold. We found none for Ru, Mo, Rh, Ir, W or a compound.", "host": {"formula": "CaSi", "structure": "CrB type", "space group": "Cmcm (63)", "a, b and c in r²SCAN, Å": [4.542, 10.705, 3.899]}, "jump": {"sites": "from the Ca site to another", "length, Å": 3.9, "in units of a, b and c": [0.0, 0.0, -1.0], "its path, in r²SCAN": "With its copies this jump leads only along chains."}, "result": {"about": "K is the current's work over the whole jump, divided by the jump's length, the charge e and the current density. It's negative where the atom is pushed along the electrons' flow, towards the anode, and K over the metal's resistivity is the wind's part of this jump's effective charge Z*. The field's direct force isn't in it. An element's measured Z* combines all the jumps that carry it through the crystal, and a solute's also has the flow of vacancies around it.", "the wind's coefficient K, in µΩ·cm, for a current along the jump": {"r²SCAN": -29, "PBEsol": -54, "RPBE": -33, "LAK": -10}, "K with the Fermi level 0.05 eV lower and higher, in r²SCAN": [-37, -24], "direction": "The direction is uncertain, as a value lies within 20 µΩ·cm of zero or changes sign with the Fermi level.", "the size of its mean force at 10 MA/cm², in r²SCAN, eV/µm": 0.029, "the highest energy over the start, with no current, eV": {"r²SCAN": 1.74, "PBEsol": 1.66, "RPBE": 1.59}, "rates": {"about": "The common logarithm of (kT/h) exp(−E/kT), per second, for this jump once the vacancy is there, with the highest energy as E. The prefactor is assumed, so it may be a power of ten or two off. In our tests, larger cells changed such barriers by up to 7%, or by up to about 2.5 powers of ten at 105 °C.", "105 °C": {"r²SCAN": -10.3, "PBEsol": -9.2, "RPBE": -8.3}, "400 °C": {"r²SCAN": 0.1, "PBEsol": 0.7, "RPBE": 1.2}}}, "along the path, in r²SCAN": {"the atom's progress along the jump at each image, Å": [0.04, 0.31, 0.6, 0.92, 1.26, 1.6, 1.95, 2.3, 2.64, 2.98, 3.3, 3.59, 3.86], "energy at each image, eV": [0.0, 0.13, 0.48, 0.94, 1.38, 1.66, 1.74, 1.66, 1.38, 0.94, 0.48, 0.13, 0.0], "K in each stretch between images, µΩ·cm": [38, 19, -13, -49, -73, -78, -78, -73, -49, -13, 19, 38], "its nearest atoms in r²SCAN, Å": {"at the start": ["2 Si at 3.09", "1 Si at 3.10", "1 Si at 3.11", "1 Si at 3.16", "2 Si at 3.18", "1 Ca at 3.46", "1 Ca at 3.56"], "at the top": ["2 Si at 2.83", "2 Ca at 3.15", "2 Si at 3.21"]}, "the whole defect's resistivity, µΩ·cm per at.%": {"by our script, with Ziman's formula, along the jump": {"at the start": 23.6, "at the middle image": 29.0}, "at the start, as a mean over directions": {"by that formula": 41.3, "by the program's own solver, in r²SCAN": 33.5}}}, "series": ["The electrons' wind on the host atoms in conductors for wiring"], "structures, in r²SCAN": {"crystal": {"primitive vectors, Å": [[0.0, 0.0, -3.899], [-4.5422, 0.0, 0.0], [-2.2711, 5.3524, 0.0]], "atoms, Å": ["Ca -2.2711 3.8699 -2.9242", "Ca -4.5422 1.4825 -0.9747", "Si -2.2711 0.7349 -2.9242", "Si -4.5422 4.6175 -0.9747"], "supercell, in primitive vectors": [[4, 0, 0], [-2, -1, -2], [-2, 3, -2]]}, "the jump's two sites, Å": [[-2.2711, 3.8699, -2.9242], [-2.2711, 3.8699, -6.8232]], "the atom and its nearest at the start, from its first site": ["Ca 0 0.013 -0.042", "Si -2.311 0.771 -1.945", "Si 2.312 0.772 -1.945", "Si 2.271 0.758 1.94", "Si -2.271 0.758 1.94", "Si 0 -3.143 -0.012", "Si 2.283 2.232 -0.004", "Si -2.283 2.233 -0.003", "Ca 0 2.852 -2.026", "Ca 0 2.97 1.937", "Ca -2.21 -2.343 -1.999", "Ca 2.21 -2.343 -1.999", "Ca -2.268 -2.377 1.94", "Ca 2.269 -2.377 1.94", "Ca 0 0.01 3.898", "Ca -4.543 0 -0.01", "Ca 4.543 0 -0.01", "Si 0 -4.588 1.95", "Si 2.332 2.213 -3.9", "Si -2.332 2.213 -3.9"], "the atom and its nearest at the top, from its first site": ["Ca 0 -0.494 -1.95", "Si 2.51 0.805 -1.95", "Si -2.51 0.806 -1.95", "Ca 2.437 -2.495 -1.949", "Ca -2.437 -2.495 -1.95", "Si -0.001 -3.122 -0.105", "Si 0 -3.122 -3.794", "Ca 0 2.937 -1.95", "Si 2.322 2.218 -3.895", "Si -2.323 2.219 -3.895", "Si 2.323 2.218 -0.004", "Si -2.323 2.219 -0.004", "Si 0 -4.678 -1.949", "Si 2.317 0.766 -5.841", "Si -2.317 0.766 -5.841", "Si -2.316 0.766 1.941", "Si 2.318 0.766 1.942", "Ca 2.241 -2.332 -5.782", "Ca -2.241 -2.331 -5.782", "Ca -2.24 -2.332 1.883", "Ca 2.241 -2.332 1.883"]}, "run_times": ["r²SCAN relaxation of the perfect crystal (4 atoms): 26 s on 8 vCPUs (AMD EPYC).", "r²SCAN relaxations and nudged elastic band in the DFT code (127 atoms): 3,386 s on 16 vCPUs (Intel Xeon).", "r²SCAN single points along a jump, with their models in local orbitals, in the DFT code (127 atoms): 6,184 s on 32 vCPUs (Intel Xeon).", "PBEsol stresses of the perfect crystal, for its volume, in the DFT code (4 atoms): 43 s on 8 vCPUs (AMD EPYC).", "PBEsol single points along a jump, with their models in local orbitals, in the DFT code (127 atoms): 2,571 s on 32 vCPUs (AMD EPYC).", "RPBE stresses of the perfect crystal, for its volume, in the DFT code (4 atoms): 46 s on 8 vCPUs (AMD EPYC).", "RPBE single points along a jump, with their models in local orbitals, in the DFT code (127 atoms): 4,985 s on 32 vCPUs (Intel Xeon).", "LAK stresses of the perfect crystal, for its volume, in the DFT code (4 atoms): 44 s on 8 vCPUs (AMD EPYC).", "LAK single points along a jump, with their models in local orbitals, in the DFT code (127 atoms): 1,977 s on 32 vCPUs (AMD EPYC).", "r²SCAN residual resistivity in the DFT code (127 atoms): 253 s on 16 vCPUs (Intel Xeon)."]}